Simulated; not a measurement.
{"formula": "K2AgSrCl5", "space_group": "Cmc2_1", "property": "effective masses", "method": {"name": "r²SCAN+rVV10 without spin–orbit coupling or phonons, as the bare bands' conductivity masses, averaged over each edge's carriers at 300 K", "program": "The DFT code and BoltzTraP2 26.3.1", "known_error": "In our tests against HSE06 with spin–orbit coupling, r²SCAN's mean masses were 8% off for the electrons of 12 semiconductors and 13% off for the holes of nine, which were mostly too light."}, "notes": ["A carrier's mass is the harmonic mean over directions.", "The distance to the next band is the least at one k-point, among the states within 0.1 eV of the edge.", "Values are capped at 50 mₑ. A heavier mass is only rough, and the interpolation's noise can make it far too light.", "The remaining notes are on the crystal's structure and ground state.", "r²SCAN+rVV10 puts Cu's and Ag's filled d levels too high, so such a compound's gap is typically 1 to 2 eV too narrow, and can close."], "values": {"electron_mass_mₑ": 0.47, "electron_masses_by_direction_mₑ": {"along a": 0.4, "along c": 0.45, "along b": 0.59}, "electron_density_of_states_mass_mₑ": 0.47, "effective_density_of_conduction_states_at_300_K_per_cm3": 8e+18, "conduction_bottom_at": "Γ", "distance_to_the_next_conduction_band_eV": 0.79, "hole_mass_mₑ": 2.6, "hole_masses_by_direction_mₑ": {"along a": 1.4, "along c": 2.4, "along b": "over 50"}, "hole_density_of_states_mass_mₑ": 3.6, "effective_density_of_valence_states_at_300_K_per_cm3": 1.7e+20, "valence_top_at": "Γ", "distance_to_the_next_valence_band_eV": 0.01}, "structure": {"cell": {"a": 4.28, "b": 17.983, "c": 12.87}, "sites": [["K", "4a", 0, 0.1083, 0], ["K", "4a", 0, 0.1236, 0.3797], ["Ag", "4a", 0, 0.4805, 0.2235], ["Sr", "4a", 0, 0.206, 0.6781], ["Cl", "4a", 0, 0.0509, 0.6268], ["Cl", "4a", 0, 0.2869, 0.0271], ["Cl", "4a", 0, 0.305, 0.3272], ["Cl", "4a", 0, 0.3643, 0.6857], ["Cl", "4a", 0, 0.499, 0.9148]], "relaxed_in": "r²SCAN+rVV10", "starting_structure": "a calculated one from the Alexandria database"}, "ground_state": {"method": "r²SCAN+rVV10", "program": "dft", "energy_above_hull_meV_per_atom": 27, "magnetic_order": "none"}, "notes_on_the_results": {"notes": ["Holes, whose edge lies at Γ: 1.40 mₑ along a, 2.37 along c and 730 along b, with a harmonic mean of 2.64. Their density-of-states mass, with all bands and valleys, is 3.64 mₑ. At the edge's own wavevector, the next band lies 0.19 eV lower. Among the states within 0.1 eV of the edge, that vertical distance falls to about 0.01 eV."]}, "run_times": {"this_property": ["r²SCAN+rVV10 single point with band energies, 6 runs (18 atoms, 20 k-points): from 11 s (bands at 28 k-points) to 2.0 min (bands at 320 k-points) on 16 vCPUs, summing to 6.0 min.", "BoltzTraP2, band interpolation and Boltzmann transport (18 atoms, 6 bands, 276 irreducible k-points): 10 s on 4 vCPUs (AMD EPYC).", "Together these used 97 vCPU-minutes."]}}